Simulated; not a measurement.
{"formula": "Ti2AlSi3", "space_group": "Amm2", "property": "Bader charges", "method": {"name": "r²SCAN, with Bader's analysis of the density", "program": "our DFT code", "known_error": "In our tests on over 100 crystals, our DFT code's and VASP's mean charges of an element differed by 0.01 e in the median, and by about 0.3 e at most, in perchlorates, where our DFT code's match a calculation with all the electrons."}, "notes": ["Sites are numbered by element in the order of the structure's list, and are given only where an element's atoms differ by 0.05 e or more.", "A Bader charge is not an oxidation state: in a salt it's usually smaller, and in an alloy it also counts how the atoms share the space.", "Our own script averages the atoms' charges, and gives any maximum of the density on a bond between two like atoms of a non-metal or metalloid to those atoms.", "Electrons between the atoms, as in an electride, count as an atom's unless the density has a maximum there."], "structure": {"cell": {"a": 3.594, "b": 3.608, "c": 13.446}, "sites": [["Ti", "2a", 0, 0, 0], ["Ti", "2b", 0.5, 0, 0.1936], ["Al", "2a", 0, 0, 0.3458], ["Si", "2a", 0, 0, 0.6588], ["Si", "2b", 0.5, 0, 0.5362], ["Si", "2b", 0.5, 0, 0.8491]], "relaxed_in": "r²SCAN", "starting_structure": "a calculated one from the Materials Project"}, "values": {"mean_charges_e": {"Ti": 1.2, "Al": 1.2, "Si": -1.2}, "charges_of_unlike_sites_e": {"Si1": -0.91, "Si2": -0.89, "Si3": -1.79}, "mean_basin_volumes_Å3": {"Ti": 10.2, "Al": 9.3, "Si": 19.1}}, "ground_state": {"method": "r²SCAN", "program": "our DFT code", "energy_above_hull_meV_per_atom": 7, "magnetic_order": "none"}, "run_times": {"this_property": ["Our DFT code, r²SCAN single point with Bader charges (6 atoms, 1,080 k-points): 27 s on 4 vCPUs (AMD EPYC)."]}}